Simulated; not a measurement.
{"formula": "CrCo3Ni4", "space_group": "I4/mmm", "property": "orbital make-up of the electronic states", "method": {"name": "r²SCAN, with Löwdin's projections of the states", "program": "our DFT code", "known_error": "In our tests on 61 crystals, our DFT code and VASP agreed within 0.05 eV on a centre and 1 point on a share nine times in ten, but another choice of orbitals often changes a share by 10 to 60% of itself, and typically moves a centre by 0.1 eV, or by 0.3 for an early metal's d and 0.7 for a metal's p."}, "notes": ["Our DFT code projects the states on free atoms' orbitals, made orthogonal by Löwdin's method, and our own script averages over energy, so counts and shares are approximate.", "A shell's centre is the mean energy of the middle 80% of its filled states, over all its element's atoms, and its marks are the means around their 10% and 90% points. Its count includes its share of the bonds, so a formally empty shell has one too.", "Energies are from the Fermi level, and states are counted down to −12 eV, or −17 for Cr 3d. A shell may have gaps between its marks, so its centre is a mean and needn't be a level. Weight in a distant band can pull a mark far out, and the centre too.", "Densities of states are of both spins, and are converged to about 5%, except beside narrow peaks and in dips. Those at the Fermi level are averaged over about 0.1 eV, so beside a steep edge they take in its tail.", "The rest of the states lies in shells that aren't named, such as most elements' outer s, or in no orbital, as between the atoms. Most metals' empty p shells aren't projected on, so their neighbours' counts and shares take in part of that weight.", "The remaining notes are on the crystal's structure and ground state.", "r²SCAN puts the magnetic metals Cr, Fe and Co too low in energy beside many of their compounds, so one that has been made can seem unstable, most of all where that element is among its competing phases.", "r²SCAN can give a metal moments that are too large, or that the real one lacks, and can choose the wrong order."], "values": {"filled_shells": {"Cr 3d": {"electrons_per_atom": 5.2, "centre_eV": -2.15, "lower_mark_eV": -4.7, "upper_mark_eV": -0.4}, "Co 3d": {"electrons_per_atom": 7.7, "centre_eV": -2.84, "lower_mark_eV": -4.9, "upper_mark_eV": -0.8}, "Ni 3d": {"electrons_per_atom": 8.8, "centre_eV": -2.38, "lower_mark_eV": -4.3, "upper_mark_eV": -0.9}}, "states_at_the_fermi_level_per_eV_per_atom": 0.76, "mean_states_per_eV_per_atom_in_ranges_from_the_fermi_level": {"−1.5 to 0 eV": 1.47, "−0.3 to 0 eV": 0.69, "0 to 0.3 eV": 0.88, "0 to 1.5 eV": 0.9}, "shares_at_the_fermi_level_percent": {"Co 3d": 43, "Ni 3d": 28, "Cr 3d": 20, "the rest": 9}, "states_at_the_fermi_level_per_eV_per_atom_of_its_element": {"Cr 3d": 1.19, "Co 3d": 0.87, "Ni 3d": 0.42}}, "structure": {"cell": {"a": 3.463, "c": 14.409}, "sites": [["Cr", "2a", 0, 0, 0], ["Co", "2b", 0, 0, 0.5], ["Co", "4e", 0, 0, 0.2505], ["Ni", "8g", 0, 0.5, 0.1262]], "relaxed_in": "r²SCAN", "starting_structure": "a calculated one from the Alexandria database"}, "ground_state": {"method": "r²SCAN", "program": "our DFT code", "energy_above_hull_meV_per_atom": 73, "magnetic_order": "ferromagnetic"}, "notes_on_the_results": {"notes": ["Within 1.5 eV of the Fermi level the density of states, per eV and atom and averaged over about 0.1 eV, is highest (2.46) at the lower end of that range. Within 1.5 eV of the Fermi level it is lowest (0.49) at the upper end of that range."]}, "run_times": {"this_property": ["Our DFT code, r²SCAN single point with density of states (8 atoms, 11×11×11 k-mesh, 20×20×20 k-mesh for the density of states, spin-polarised): 66 s on 16 vCPUs (AMD EPYC)."]}}